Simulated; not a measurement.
{"material": "amorphous B₅₈Si₄₂ at 2.351 g/cm³", "family": "covalent amorphous films", "design": {"base": "B", "second": "Si", "second_percent": 42, "third": null, "third_percent": 0, "fourth": null, "fourth_percent": 0, "packing": 99}, "nominal_atomic_percent": {"B": 58.0, "Si": 42.0}, "method": "One cell of this glass, which learned potentials quenched from the melt and DFT then relaxed. One cell's values scatter about the glass's. Springs hindered gas molecules from forming while it was hot, and where there is Si they also hinder any O from bonding to C or H. The density is an input. So fast a quench leaves far more dangling bonds than a real film has, and the composition may really crystallise or unmix. VASP then calculated the cells in r²SCAN+rVV10 at one k-point, without spin. A cell counts as relaxed if no force is over 0.15 eV/Å. A learned potential proposes how the ions follow a strain or a field, and directions in which it slides are pinned. That can leave one cell's modulus a fifth too high. The moduli are Voigt's averages, an upper bound. Neighbours are counted within 0.4 Å of the sum of their covalent radii but not across four-membered rings, and their means are over the atoms other than hydrogen. The mean bond length averages each kind of bond's median, and leaves out bonds to hydrogen. The formation energy is from the elements' crystals and molecules, whose runs had their own cutoff and k-meshes, with no correction. The electrons' responses are plain r²SCAN's. The spectrum is of independent electrons on a finer mesh, with the empty bands raised by HSE06's shift. The index is at 633 nm, from ε∞ in a finite field, with that spectrum's dispersion. A defect's absorption can pull a cell's index below √ε∞.", "check_against_measurements": {"summary": "Against measurements on deposited films, at their measured densities, this method's mean error, and its root-mean-square error in a change, were: Young's modulus 15% high and 31% (9 cases, and 4 with no value); index 31% high and 76% (10 cases, and 7 with no value); dielectric constant κ 4% low and 23% (13 cases, and 1 with no value). Over amorphous materials of all sorts, they were 1% high and 2% for 50 bond lengths, and 1% high and 13% for 53 coordination numbers. The index did no better than predicting no change. No formation energy or thermal conductivity was compared.", "properties": {"Young's modulus": {"bar": "missed, with an error in a change of 31%, against a bar of 22% and 143% for predicting no change", "least_change_taken_as_resolved": "37%"}, "dielectric constant κ": {"bar": "missed, with an error in a change of 23%, against a bar of 15% and 40% for predicting no change", "least_change_taken_as_resolved": "27%"}, "mean bond length": {"bar": "missed, with an error in a change of 2.7% among films, against a bar of 2% and 22% for predicting no change", "least_change_taken_as_resolved": "4%"}, "mean coordination number": {"bar": "missed, with an error in a change of 13% (15% among films), against a bar of 10% and 69% for predicting no change", "least_change_taken_as_resolved": "17%"}}, "failed": {"refractive index": "an error in a change of 76%, against a bar of 3.5% and 18% for predicting no change"}}, "atoms_in_the_cell": {"B": 58, "Si": 42}, "density_g_per_cm3": 2.351, "youngs_modulus_gpa": 174.125, "mean_coordination": 4.94, "mean_bond_length_angstrom": 1.997, "formation_energy_ev_per_atom": 0.292, "pressure_gpa": -2.201, "bulk_modulus_gpa": 108.354, "shear_modulus_gpa": 70.658, "failures": [], "structure_from_the_learned_potential": {"cubic_cell_side_angstrom": 10.846, "positions_angstrom": {"B": [[8.675, 2.267, 6.886], [1.283, 3.247, 5.668], [5.55, 7.919, 4.959], [0.395, 9.464, 6.515], [1.709, 7.991, 4.388], [0.027, 10.292, 3.779], [5.825, 6.184, 7.471], [9.957, 4.492, 1.304], [8.511, 2.013, 2.162], [7.069, 7.717, 3.809], [2.63, 9.538, 4.682], [8.279, 7.428, 8.529], [1.481, 4.987, 5.615], [4.427, 1.579, 6.854], [5.349, 5.067, 6.172], [2.257, 4.115, 9.751], [1.205, 4.752, 8.647], [0.169, 7.567, 9.451], [1.516, 9.393, 3.329], [8.763, 3.836, 2.459], [1.809, 10.425, 6.013], [7.305, 7.883, 5.58], [6.897, 0.475, 5.493], [7.066, 5.101, 6.875], [2.115, 4.057, 7.042], [4.582, 6.364, 4.596], [7.445, 6.93, 7.136], [0.979, 1.839, 8.751], [10.472, 0.056, 0.556], [7.613, 4.781, 3.348], [0.646, 3.351, 9.736], [10.1, 9.451, 5.14], [5.453, 7.118, 3.287], [9.005, 3.018, 0.822], [10.033, 1.646, 0.923], [8.262, 6.395, 3.845], [10.005, 7.389, 0.067], [5.149, 0.596, 5.417], [9.519, 6.679, 9.386], [4.7, 6.772, 6.243], [1.574, 0.09, 4.312], [5.854, 0.555, 7.019], [7.423, 1.181, 6.947], [6.852, 6.247, 2.853], [9.21, 5.832, 0.123], [0.303, 8.038, 5.515], [2.163, 2.514, 9.896], [0.066, 8.519, 3.844], [0.198, 0.045, 5.461], [6.202, 1.755, 4.464], [6.021, 7.851, 6.731], [1.66, 5.751, 7.284], [10.499, 6.167, 1.304], [1.201, 2.544, 7.207], [7.653, 2.122, 5.404], [10.749, 3.164, 0.508], [0.23, 6.181, 8.365], [1.91, 8.636, 6.04]], "Si": [[5.906, 4.107, 10.74], [2.321, 8.755, 1.601], [7.736, 9.384, 2.57], [8.193, 3.816, 7.972], [4.104, 3.6, 6.807], [7.566, 9.149, 9.456], [9.871, 7.119, 2.908], [10.779, 6.228, 6.236], [7.428, 5.393, 1.116], [1.262, 7.081, 0.368], [8.142, 0.871, 8.807], [6.418, 1.686, 2.465], [4.639, 8.286, 1.734], [2.602, 0.864, 7.418], [9.558, 0.221, 2.457], [6.583, 3.933, 4.912], [1.937, 2.081, 4.066], [7.698, 2.816, 10.074], [4.201, 2.291, 4.811], [10.402, 0.493, 9.378], [5.157, 5.953, 9.46], [5.714, 9.545, 7.826], [9.142, 9.223, 0.523], [0.216, 9.298, 8.484], [9.189, 2.608, 4.088], [2.965, 7.325, 7.164], [5.588, 8.031, 10.418], [2.25, 10.221, 9.181], [2.923, 1.746, 0.696], [1.424, 3.04, 1.944], [1.695, 10.646, 0.513], [2.989, 4.802, 2.117], [5.614, 10.311, 2.396], [9.929, 4.616, 9.21], [3.053, 5.623, 10.69], [8.091, 9.628, 5.058], [4.677, 3.077, 1.591], [3.872, 8.633, 8.901], [10.45, 1.897, 6.024], [4.605, 9.742, 4.499], [8.563, 5.893, 5.754], [2.58, 6.056, 4.194]]}}, "structure_relaxed_by_dft": {"cubic_cell_side_angstrom": 10.846, "positions_angstrom": {"B": [[8.743, 2.25, 6.928], [1.268, 3.269, 5.662], [5.564, 7.921, 4.971], [0.384, 9.476, 6.513], [1.713, 7.997, 4.405], [0.044, 10.286, 3.76], [5.871, 6.217, 7.503], [9.932, 4.486, 1.228], [8.47, 2.011, 2.131], [7.086, 7.738, 3.808], [2.639, 9.531, 4.678], [8.317, 7.479, 8.528], [1.504, 5.01, 5.616], [4.449, 1.584, 6.888], [5.387, 5.036, 6.278], [2.342, 4.082, 9.656], [1.147, 4.623, 8.541], [0.138, 7.549, 9.432], [1.531, 9.366, 3.317], [8.704, 3.827, 2.386], [1.813, 10.434, 6.0], [7.343, 7.838, 5.572], [6.896, 0.472, 5.469], [7.107, 5.078, 6.91], [2.143, 4.074, 7.036], [4.58, 6.411, 4.606], [7.517, 6.99, 7.133], [1.073, 1.753, 8.725], [10.461, 0.033, 0.561], [7.65, 4.746, 3.426], [0.748, 3.324, 9.72], [10.105, 9.457, 5.13], [5.44, 7.18, 3.296], [9.003, 3.011, 0.781], [9.977, 1.61, 0.893], [8.234, 6.407, 3.842], [10.027, 7.381, 0.076], [5.149, 0.602, 5.452], [9.491, 6.681, 9.397], [4.721, 6.729, 6.275], [1.589, 0.083, 4.292], [5.915, 0.554, 7.03], [7.44, 1.255, 6.94], [6.834, 6.272, 2.852], [9.181, 5.829, 0.105], [0.295, 8.042, 5.525], [2.278, 2.494, 9.847], [0.065, 8.508, 3.844], [0.207, 0.058, 5.437], [6.174, 1.759, 4.453], [6.045, 7.839, 6.727], [1.661, 5.777, 7.324], [10.491, 6.145, 1.295], [1.133, 2.664, 7.269], [7.652, 2.116, 5.396], [10.76, 3.144, 0.494], [0.187, 6.131, 8.333], [1.905, 8.637, 6.044]], "Si": [[5.877, 4.105, 10.732], [2.297, 8.745, 1.576], [7.734, 9.436, 2.58], [8.166, 3.763, 8.061], [4.132, 3.594, 6.917], [7.599, 9.16, 9.506], [9.86, 7.116, 2.885], [10.762, 6.233, 6.25], [7.403, 5.376, 1.114], [1.268, 7.064, 0.329], [8.072, 0.774, 8.866], [6.382, 1.674, 2.429], [4.605, 8.301, 1.723], [2.621, 0.853, 7.39], [9.547, 0.214, 2.47], [6.546, 3.884, 4.946], [1.962, 2.083, 4.07], [7.607, 2.727, 10.101], [4.204, 2.331, 4.859], [10.381, 0.487, 9.38], [5.203, 5.984, 9.48], [5.67, 9.538, 7.785], [9.151, 9.179, 0.565], [0.192, 9.286, 8.472], [9.125, 2.622, 4.056], [2.971, 7.334, 7.188], [5.544, 8.09, 10.426], [2.168, 10.25, 9.182], [2.913, 1.732, 0.695], [1.448, 3.046, 1.954], [1.686, 10.636, 0.51], [2.969, 4.825, 2.093], [5.577, 10.303, 2.41], [9.915, 4.619, 9.238], [3.063, 5.623, 10.644], [8.1, 9.624, 5.033], [4.639, 3.1, 1.588], [3.845, 8.712, 8.91], [10.468, 1.94, 5.957], [4.617, 9.746, 4.534], [8.554, 5.861, 5.751], [2.601, 6.076, 4.161]]}}, "run_times": ["melt and quenches on learned NEPs in LAMMPS, and an anneal on PET-MAD-S 1.6, 6 runs (100 atoms): 4,937 to 6,107 s each on 4 vCPUs (AMD EPYC).", "r²SCAN+rVV10 relaxation in VASP, 6 runs (100 atoms): 216 to 1,546 s each on 16 vCPUs (AMD EPYC, Intel Xeon).", "r²SCAN response to a field in VASP, with no result, 2 runs: 35 to 40 s each on 16 vCPUs (AMD EPYC).", "r²SCAN+rVV10 elastic constants in VASP, with no result: 256 s on 16 vCPUs (AMD EPYC).", "HSE06 levels in VASP, 4 runs (100 atoms): 44 to 60 s each on 16 vCPUs (AMD EPYC, Intel Xeon).", "r²SCAN optical spectrum in VASP, 4 runs (100 atoms): 162 to 674 s each on 16 vCPUs (AMD EPYC, Intel Xeon).", "r²SCAN response to a field in VASP, 2 runs (100 atoms): 1,306 to 1,549 s each on 16 vCPUs (AMD EPYC).", "r²SCAN+rVV10 force constants in VASP (100 atoms): 462 s on 16 vCPUs (Intel Xeon).", "r²SCAN+rVV10 elastic constants in VASP, 5 runs (100 atoms): 404 to 1,153 s each on 16 vCPUs (AMD EPYC, Intel Xeon).", "a step, with no result: 4,400 s on 16 vCPUs (AMD EPYC)."]}